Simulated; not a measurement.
{"formula": "LiAlP2S6", "space_group": "C2/c", "property": "relaxed structure and formation energy", "method": {"name": "r²SCAN+rVV10", "program": "dft", "known_error": "On layered crystals in our tests, it missed measured formation enthalpies by 0.08 eV per atom and volumes by 1.9% on average. Its competing phases and elements may have used any of our builds. Put on one zero, their energies agreed within 0.13 meV per atom in nine of ten, but about one magnetic run in fifty ended in another state."}, "notes": ["A learned potential took the relaxation's first steps, and DFT finished it. No distortion of lower symmetry was looked for, except any that an order of spins or orbitals brings, so the crystal may be unstable against one.", "The hull is built from a list of measured and predicted phases of these elements, in the same method. Most of those were relaxed by a learned potential and then loosely by DFT, which in a few left the potential's cell as it was.", "A label such as S1 counts that element's sites, in the structure's order.", "The formation energy is relative to bcc Li, fcc Al, black P (measured enthalpies usually start from red P or else from white P, which lies higher) and orthorhombic S₈.", "A real form can lie above another if it is made at high pressure or temperature. DFT can also misrank two forms, as r²SCAN puts rutile above anatase, and hcp Co above bcc.", "The gap in r²SCAN+rVV10 is typically 20 to 30% too narrow, by our tests."], "values": {"formation_energy_eV_per_atom": -0.772, "energy_above_hull_meV_per_atom": 7, "cohesive_energy_eV_per_atom": 3.86, "band_gap_eV": 3.04, "gap_is_direct": false, "least_direct_gap_eV": 3.21, "density_g_per_cm3": 2.34, "volume_Å3_per_atom": 20.47, "magnetic_order": "none", "dimensions_of_bonding": 2, "is_polar": false, "nearest_neighbours_Å": {"P–S": 2.02, "Al–S": 2.41, "Li–S": 2.61}, "neighbours": {"Li": "6 S (2 at 2.61, 2 at 2.65 and 2 at 2.67 Å) [LiS₆ octahedron, angles 81 to 104°]", "Al": "6 S (2 at 2.41, 2 at 2.45 and 2 at 2.47 Å) [AlS₆ octahedron, angles 83 to 98°]", "P": "3 S (1 at 2.02, 1 at 2.03 and 1 at 2.04 Å) and 1 P at 2.21 Å", "S1": "1 P at 2.04 Å, 1 Al at 2.41 Å and 1 Li at 2.67 Å", "S2": "1 P at 2.03 Å, 1 Al at 2.47 Å and 1 Li at 2.65 Å", "S3": "1 P at 2.02 Å, 1 Al at 2.45 Å and 1 Li at 2.61 Å"}, "shortest_distances_of_other_pairs_Å": {"Li–Al": 3.66}, "lowest_mixture_of_other_formulas": [{"formula": "Al4(P2S6)3", "space_group": "C2", "share_of_atoms": 0.7, "formation_energy_eV_per_atom": -0.632, "structure_is_from": "the Materials Project"}, {"formula": "Li4P2S6", "space_group": "P-3m1", "share_of_atoms": 0.3, "formation_energy_eV_per_atom": -1.036}], "energy_above_that_mixture_meV_per_atom": -19}, "structure": {"cell": {"a": 6.762, "b": 10.319, "c": 11.771, "beta": 94.5}, "sites": [["Li", "4e", 0, 0.1514, 0.25], ["Al", "4e", 0, 0.5162, 0.25], ["P", "8f", 0.1501, 0.1625, 0.7194], ["S", "8f", 0.1509, 0.3304, 0.6283], ["S", "8f", 0.1562, 0.3456, 0.14], ["S", "8f", 0.1946, 0.0036, 0.624]], "relaxed_in": "r²SCAN+rVV10", "before_relaxation": {"source": "a calculated one from the Materials Project", "space_group": "C2/c", "cell": {"a": 6.853, "b": 10.416, "c": 12.369, "beta": 94.68}, "sites": [["Li", "4e", 0, 0.1526, 0.25], ["Al", "4e", 0, 0.5166, 0.25], ["P", "8f", 0.1497, 0.1615, 0.7205], ["S", "8f", 0.149, 0.3294, 0.6338], ["S", "8f", 0.157, 0.3477, 0.145], ["S", "8f", 0.1976, 0.0047, 0.628]]}}, "notes_on_the_results": {"notes": ["Through its 6 S, Li shares edges with 3 Al and 2 P, and corners with 2 P. Through its 6 S, Al shares edges with 3 Li and 2 P, and corners with 2 P. Through its 3 S, P shares edges with 1 Li and 1 Al, and corners with 1 Li and 1 Al.", "The strongest bonds, judged by their lengths, form layers, and the shortest contact between those is S–S at 3.64 Å.", "The crystal lies 7 meV per atom above another structure of this formula, one from our own calculations in space group C2. That structure has a formation energy of −0.779 eV per atom and 19.7 Å³ per atom, and is listed with 10 atoms in its primitive cell. On its own mesh of k-points, that structure's gap is 3.1 eV in r²SCAN+rVV10.", "The relaxed crystal is itself among the listed phases, one from the Materials Project, and the Materials Project or the COD lists a sample in its space group.", "No moments survive from a start with parallel spins.", "The band gap is indirect, from the zone-boundary point k = (0.5, 0.5, 0) to a point near k = (0.22, 1, 0.37). The least direct gap lies at a point near k = (0.63, 0, −0.15). Here k is in the reciprocal axes of the conventional cell."]}, "run_times": {"relaxation_and_ground_state": ["r²SCAN+rVV10 single point (20 atoms, 24 k-points, spin-polarised): 7 s on 16 vCPUs (AMD EPYC).", "r²SCAN+rVV10 relaxation, 2 runs (20 atoms): 12 s (24 k-points, 9 steps) and 12 s (108 k-points, 2 steps) on 16 vCPUs (AMD EPYC).", "r²SCAN+rVV10 single point with band energies, 3 runs (20 atoms, 24 k-points): from 5 s (bands at 20 k-points) to 10 s (bands at 51 k-points) on 16 vCPUs (AMD EPYC), summing to 23 s.", "Together these used 14 vCPU-minutes."]}}